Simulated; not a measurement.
{"formula": "Ag2ZnIn2S5", "space_group": "Cm", "property": "surface energy and band edges", "of": {"face": "(1 0 0)", "terminations": ["AgS, with InS at 2.08 Å beneath it as cut", "Zn, with S at 0.18 Å beneath it as cut"]}, "method": {"name": "r²SCAN on a slab", "program": "dft"}, "notes": ["The cut breaks 4.3 Ag–S (2.56 Å) and 4.3 Zn–S (2.28 Å) bonds per nm², for the two new faces together.", "The slab's two sides differ, so its energy and stress are their means, and any pair of numbers is in the order of the terminations.", "The slab is bare and stoichiometric. A learned potential (PET-OMat) chose its cut.", "The remaining notes are on the crystal's structure and ground state.", "r²SCAN puts Cu's and Ag's filled d levels too high, so such a compound's gap is typically 0.6 to 1.1 eV too narrow, and can close."], "caution": "Some of these results are doubtful; see the notes after them.", "structure": {"cell": {"a": 20.972, "b": 3.984, "c": 5.849, "beta": 106.12}, "sites": [["Ag", "2a", 0, 0, 0], ["Ag", "2a", 0.2118, 0, 0.206], ["Zn", "2a", 0.4117, 0, 0.4127], ["In", "2a", 0.6032, 0, 0.6118], ["In", "2a", 0.8092, 0, 0.8003], ["S", "2a", 0.1066, 0, 0.8678], ["S", "2a", 0.3167, 0, 0.067], ["S", "2a", 0.5033, 0, 0.2746], ["S", "2a", 0.7061, 0, 0.4747], ["S", "2a", 0.903, 0, 0.6209]], "relaxed_in": "r²SCAN", "starting_structure": "a calculated one, made by putting other elements into a structure from the Materials Project or the Crystallography Open Database and relaxing it with the learned potential PET-OMat", "slab": {"atoms": 30, "thickness_A": 30.2, "surface_cell": {"a": 3.98, "b": 5.85, "gamma": 90.0}}}, "values": {"mean_surface_energy_J_per_m2": null, "ionisation_energy_eV": null, "electron_affinity_eV": null}, "ground_state": {"method": "r²SCAN", "program": "dft", "energy_above_hull_meV_per_atom": 21, "magnetic_order": "none"}, "notes_on_the_results": {"notes": ["As cut, the slab seems to have an electric field inside, from a polar cut or from charge that passes between its sides, and it wasn't relaxed. Another termination of this face needn't have one. Such a field tilts a slab's levels, and makes its energy depend on its thickness. So its figures are unreliable, and none is given as a value."], "on_the_method": {"known_error": "None applies, since it gives no value."}}, "run_times": {"this_property": ["The learned potential PET-OMat, first guess at the structure, which DFT may not use (10 atoms): 14 s on 4 vCPUs (AMD EPYC).", "The learned potential PET-OMat, screening and relaxations of candidate slabs, 5 runs (at most 128 atoms): from 50 s (1 face) to 3.6 min (15 faces) on 16 vCPUs, summing to 7.5 min.", "r²SCAN relaxation in a fixed cell, 2 runs (8 k-points, cell with vacuum): 71 s (60 atoms, 5 steps) and 2.6 min (90 atoms, 7 steps) on 16 vCPUs (AMD EPYC).", "r²SCAN single point, 19 runs: from 9 s (10 atoms, 153 k-points) to 4.8 min (80 atoms, 42 k-points, cell with vacuum) on 16 vCPUs (AMD EPYC), summing to 23 min.", "r²SCAN single point, 3 runs (10 atoms): from 28 s (144 k-points) to 31 s (160 k-points) on 4 vCPUs (AMD EPYC), summing to 88 s.", "r²SCAN single point with band energies (90 atoms, 10 k-points, bands at 14 k-points, cell with vacuum): 3.1 min on 16 vCPUs (AMD EPYC).", "r²SCAN single point with band energies (10 atoms, 100 k-points, bands at 1 k-point): 16 s on 4 vCPUs (AMD EPYC).", "HSE06 single point, 2 runs: 25 s (10 atoms, 100 k-points) and 3.0 min (60 atoms, 3 k-points, cell with vacuum) on 16 vCPUs (AMD EPYC).", "Together these used 11 vCPU-hours.", "These runs were for 7 cuts of its faces together."]}}